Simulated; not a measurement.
{"film": "hydrogenated amorphous carbon (a-C:H) with 36% H", "gas": "Xe", "method": "Plane-wave PAW DFT in VASP 6.6.1, at Γ, in fixed periodic cells with one neutral molecule or atom of the gas. The learned potential PET-MAD-S 1.6, with D3, proposed the sites and paths, and chose the optimiser's steps. Any structure here was then relaxed on r²SCAN+rVV10's own forces, with a cutoff of 400 eV and VASP's standard PAW datasets for most non-metals. Those settings also gave the vibrations, and leave multiple bonds such as N₂'s about 1% too long. Energies are single points at those structures, with more accurate datasets and a cutoff of 600 eV, in r²SCAN+rVV10, rev-vdW-DF2, PBE0-D3(BJ) and r²SCAN. The last lacks long-range dispersion, and any of them may prefer another site or path than the first's. Spin is assumed to be absent. Energies have no zero-point or thermal term, unless they say so.", "cells": "The film is modelled by 5 periodic cells, with no surface, which were chosen from 12 for a low energy and a wide gap. Each was built from chosen groups, with no dangling bond, by Wooten, Winer and Weaire's bond switching on our own rough springs, at a chosen 1.75 g/cm³, so its chemistry is assumed, and a deposited film has more defects. The learned potential PET-MAD-S 1.6 then relaxed each, with or without a brief anneal, and kept whichever of 20 or more local disturbances lowered it, and r²SCAN+rVV10 relaxed it to zero stress. This case tried 5 of them, with their atoms relaxed again in VASP.", "check_against_measurements": "This case has no verdict of its own. r²SCAN+rVV10's medians, with zero-point energy, were compared with measurements by marks that were set beforehand. Plain, melt-quenched amorphous SiO₂ passes, against silica glass. For He, Ne, H₂, O₂, Ar and N₂ the barriers to diffusion are off by 0.11 eV (14%) on average, and the permeabilities, at 200 to 1,000 °C, by a factor of 5. With Kr too, the permeabilities' activation energies are off by 0.16 eV (19%). Ar's barriers are too high, and O₂'s and N₂'s too low. SiO₂ of ordinary density that was built by bond switching is too open: its permeabilities are about 30 times too high, and their activation energies just miss their mark of 25%. A looser set of four barriers to diffusion, whose real films may differ from these cells, is off by 44%, and misses its mark of 35%. He's in amorphous ZrSiO₄ is within 1%, and water's is too low by under 10% in SiO₂ and by about a quarter in porous SiCOH, but H₂'s in hydrogenated carbon is six times too high. Against membranes that probably have pores or defects, with no mark, the activation energies of He and H₂ in SiC:H are six to eight times too high, and in the most methylated SiCOH, He's is about 20% too high and CO₂'s a third of the measured one. So a deposited film may pass a gas far more easily than these cells do.", "known_errors": "These are of the barrier to permeation in r²SCAN+rVV10, with percentages of the values' mean size. A case's cells scatter by 0.42 eV (37%) on average, as a standard deviation, so a median of five is itself rough. In cells of 22 films, nearly all of light elements, eight k-points or single points in a second code (our DFT code) each moved it by under 0.01 eV (under 1%) on average. Relaxing at the final settings moved it by 0.02 eV (1%), mostly through one cell that fell by a fifth. In the learned potential, eight copies of the cell with one molecule lowered it by 0.04 eV (3%) on average, and by up to 0.12 eV, in the 20 that converged. A harder search from another seed gave the same value, to 0.03 eV, in 24 of 28 cells, a lower one in two, a higher one in one, and no path in one. ", "film_alone": {"atoms_in_a_cell": {"C": 96, "H": 54}, "density_g_per_cm3": 1.79, "median_gap_at_Γ_eV": {"r²SCAN+rVV10": 2.04, "rev-vdW-DF2": 1.89, "PBE0-D3(BJ)": 3.52, "r²SCAN": 2.05}}, "definitions": "A cell's path is the lowest that was found on which the gas can go on without end, in any one direction, through the periodic film. A window is a narrow place between two voids, and a top is a maximum of the energy along a path. The barrier to permeation is the highest top's energy minus the free gas's, and is negative where the whole path lies below that. The barrier to diffusion is that top's energy minus the cell's lowest site's, for a gas that has come to equilibrium among the sites. The gas has to stay whole, with no new covalent bond, though it may bind to a metal's ion, and H₂O, NH₃, HF and H₂ to any cation. Nothing here includes pinholes, cracks, grain boundaries, pores wider than a cell or transport after a reaction, any of which can carry far more in a real film. The potential searched the windows, dropping any hop in which the gas reacts, and it alone shows that a path joins up. DFT converged those of its tops that could be the highest, and their rivals, and then relaxed to both sides of the highest. A ring is a loop of the film's bonds at that top. The gas is followed in straight lines from the top to the minima on both sides, and may cross the smallest ring well before or after the top, which counts only if that ring is still whole. A larger ring is also named if one was found around the gas at the top. A top's lowest vibration is taken for the one along the path, and is left out. The gas's vibrations are harmonic, with the film held. One whose force constant is negative or under 0.05 eV/Å² is listed as soft, and is raised to that wherever it's used. The film's strain energy is that of its atoms as they stand, with the gas taken away, minus the relaxed film's. Two of the film's atoms count as bonded up to 0.33 Å beyond their covalent radii's sum, but not a metal to a metal, Si or Ge, nor two cations that only share an edge. A bond is listed as broken or made only if their distance also changes by more than 0.5 Å.", "cells_with_a_value": 5, "doubts": ["Some of these results are doubtful; see the notes after them."], "median_barrier_to_permeation_eV": {"r²SCAN+rVV10": 4.22, "rev-vdW-DF2": 4.16, "PBE0-D3(BJ)": 4.03, "r²SCAN": 4.68}, "methods_with_dispersion_agree_on_that": {"on_the_sign": true, "spread_eV": 0.19, "as_a_percent_of_r²SCAN+rVV10's": 5}, "median_barrier_to_diffusion_eV": {"r²SCAN+rVV10": 4.01, "rev-vdW-DF2": 3.81, "PBE0-D3(BJ)": 3.95, "r²SCAN": 4.02}, "r²SCAN+rVV10's_medians_with_the_gas's_zero-point_energy_eV": {"permeation": 4.24, "diffusion": 4.01}, "rough_permeability": {"about": "By transition-state theory at each cell's highest top alone: (kT/h) × (q_top/q_gas) × exp(−E/kT) × L²/(3V) ÷ RT. E is the barrier to permeation with no zero-point energy, L the path's repeat and V the cell's volume. q_top is the partition function of the gas's vibrations there, less the lowest, and q_gas the free ideal gas's in a unit volume, both from the bottoms of their wells. Every method takes r²SCAN+rVV10's vibrations. For a dilute gas, the flux through a film is this times the difference in pressure, divided by the thickness. It leaves out other paths and tops, tunnelling, the film's own motion and any change in the film on heating. It's therefore uncertain by a power of ten at best, and by many where the barrier is high, the film is cold or the cells differ.", "median_log10_of_mol_per_m_s_Pa": {"25 °C": {"r²SCAN+rVV10": -86.0, "rev-vdW-DF2": -85.0, "PBE0-D3(BJ)": -82.7, "r²SCAN": -93.7}, "200 °C": {"r²SCAN+rVV10": -59.5, "rev-vdW-DF2": -58.9, "PBE0-D3(BJ)": -57.4, "r²SCAN": -64.4}, "400 °C": {"r²SCAN+rVV10": -46.1, "rev-vdW-DF2": -45.6, "PBE0-D3(BJ)": -44.6, "r²SCAN": -49.5}}, "r²SCAN+rVV10's_in_each_cell": {"25 °C": [-91.4, -71.6, -169.8, -86.0, -77.0], "200 °C": [-63.1, -50.5, -112.5, -59.5, -53.9], "400 °C": [-48.7, -39.8, -83.5, -46.1, -42.3]}}, "by_cell": {"cell 1": {"search": "The potential tried 72 windows and relaxed 16 hops among 13 sites, in 11,252 force calls. The path repeats after 10.3 Å. DFT was run at 1 of its 5 tops, and at 0 of rival paths.", "highest_top": {"energy_above_the_free_gas_eV": {"r²SCAN+rVV10": 4.52, "rev-vdW-DF2": 4.41, "PBE0-D3(BJ)": 4.4, "r²SCAN": 4.98}, "r²SCAN+rVV10": {"it_is": "a converged saddle", "zero-point_energy_above_the_free_gas's_eV": 0.02, "gas's_wavenumbers_per_cm": [150, 180], "nearest_contacts_Å": "Xe···H 2.27, Xe···H 2.40, Xe···H 2.48, Xe···H 2.63, Xe···C 2.64, Xe···H 2.77", "gas's_Bader_charge": 0.08, "from_its_centre_to_the_untouched_film's_nearest_atom_Å": 1.47, "film's_largest_move_Å": "H 1.02", "film's_strain_energy_eV": 2.14, "film's_bonds_changed": "none", "film's_atoms_within_4_Å_of_that_centre": "H -1.05 1.96 0.44; H 0.00 1.62 1.78; H 1.18 -1.90 1.05; H -2.06 -0.29 1.61; C 2.08 -1.32 0.96; H -2.35 -0.23 -1.45; C -1.80 0.47 -2.07; C -0.63 -0.01 -2.81; H 0.58 2.75 -0.66; C 0.23 1.30 2.78; C 2.73 -1.47 -0.18; C 0.03 -1.20 -2.91; C 0.77 -2.82 -1.31; C -1.99 2.45 0.63; H -0.72 -1.91 2.49; C -0.20 -2.44 -2.17; C 2.38 -0.53 2.20; C -2.24 0.45 2.38; C -2.03 1.80 -1.93; C 1.69 0.78 2.85; C 2.22 -2.36 -1.33; C 0.17 1.00 -3.45; C -1.03 0.62 3.40; C -2.67 1.80 1.81; H 2.27 1.63 2.46; H -3.05 -2.08 -0.51; C -2.78 2.45 -0.73; H 3.65 -0.92 -0.33; H 0.58 -3.69 -0.69; H 0.77 -3.40 1.53; C 0.56 3.85 -0.70"}}, "barrier_to_diffusion_eV": {"r²SCAN+rVV10": 4.01, "rev-vdW-DF2": 3.81, "PBE0-D3(BJ)": 3.96, "r²SCAN": 4.02}, "the_step_across_that_top_in_r²SCAN+rVV10": {"gas's_move_Å": 7.6, "film's_largest_move_Å": 1.5, "smallest_ring_found_that_the_gas_passes_through": "C₁₇", "top_above_the_minima_on_its_two_sides,_at_the_relaxations'_settings_eV": [3.01, 3.92]}}, "cell 2": {"search": "The potential tried 72 windows and relaxed 17 hops among 14 sites, in 12,141 force calls. The path repeats after 10.4 Å. DFT was run at 1 of its 3 tops, and at 2 of rival paths.", "highest_top": {"energy_above_the_free_gas_eV": {"r²SCAN+rVV10": 3.36, "rev-vdW-DF2": 3.4, "PBE0-D3(BJ)": 3.12, "r²SCAN": 3.76}, "r²SCAN+rVV10": {"it_is": "a converged saddle", "zero-point_energy_above_the_free_gas's_eV": 0.02, "gas's_wavenumbers_per_cm": [90, 190], "nearest_contacts_Å": "Xe···H 2.27, Xe···H 2.58, Xe···H 2.58, Xe···H 2.65, Xe···H 2.69, Xe···C 2.74", "gas's_Bader_charge": 0.06, "from_its_centre_to_the_untouched_film's_nearest_atom_Å": 1.79, "film's_largest_move_Å": "H 0.93", "film's_strain_energy_eV": 1.34, "film's_bonds_changed": "none", "film's_atoms_within_4_Å_of_that_centre": "H 0.96 -1.94 -0.67; H -1.44 0.36 -2.10; H 0.60 -1.13 -2.24; H 2.44 -0.66 0.80; H 0.59 0.92 2.46; C -0.71 2.25 1.39; C 0.96 -2.03 -1.74; C -1.83 1.56 1.64; H 1.83 2.30 0.28; C 0.64 1.96 2.12; H -1.76 0.79 2.41; H -0.67 2.96 0.56; H -2.23 1.97 -0.99; C 1.99 2.17 1.36; C -2.08 -1.74 -1.79; H 2.61 1.27 1.47; C -2.31 -0.28 -2.31; H 2.51 -0.20 -2.40; C 3.06 -1.52 1.06; C -3.19 1.56 -0.64; C -3.19 1.53 0.92; H 2.42 -2.20 1.63; C -2.96 -2.00 -0.83; H 1.36 3.02 -1.60; C -3.51 0.26 -1.43; C 0.12 -3.19 -2.13; C 2.34 -2.33 -2.19"}}, "barrier_to_diffusion_eV": {"r²SCAN+rVV10": 3.58, "rev-vdW-DF2": 3.57, "PBE0-D3(BJ)": 3.37, "r²SCAN": 3.55}, "the_step_across_that_top_in_r²SCAN+rVV10": {"gas's_move_Å": 4.7, "film's_largest_move_Å": 0.7, "smallest_ring_found_that_the_gas_passes_through": "C₂₄", "top_above_the_minima_on_its_two_sides,_at_the_relaxations'_settings_eV": [3.35, 2.02]}}, "cell 3": {"search": "The potential tried 71 windows and relaxed 4 hops among 18 sites, in 9,485 force calls. The path repeats after 10.5 Å. DFT was run at 1 of its 2 tops, and at 0 of rival paths.", "highest_top": {"energy_above_the_free_gas_eV": {"r²SCAN+rVV10": 9.14, "rev-vdW-DF2": 8.84, "PBE0-D3(BJ)": 9.05, "r²SCAN": 9.6}, "r²SCAN+rVV10": {"it_is": "a converged saddle", "zero-point_energy_above_the_free_gas's_eV": 0.03, "gas's_wavenumbers_per_cm": [150, 260], "nearest_contacts_Å": "Xe···C 2.04, Xe···H 2.35, Xe···H 2.55, Xe···H 2.57, Xe···H 2.59, Xe···C 2.61", "gas's_Bader_charge": 0.48, "from_its_centre_to_the_untouched_film's_nearest_atom_Å": 0.39, "film's_largest_move_Å": "H 2.19", "film's_strain_energy_eV": 4.94, "film's_bonds_changed": "none", "film's_atoms_within_4_Å_of_that_centre": "C 0.16 0.79 1.88; H 1.75 -1.50 -0.46; H 0.43 -0.09 2.51; H 0.79 1.24 -2.12; H -1.68 -1.93 0.42; C -0.88 -1.45 -1.98; C -1.23 1.13 2.07; C 0.11 -2.23 -1.52; H -1.26 0.57 -2.34; H -2.30 1.23 -0.89; C 1.54 -1.82 -1.50; C 1.21 1.84 1.76; C -0.63 -0.22 -2.77; C 2.19 1.77 0.64; C 0.78 0.38 -2.79; C -2.35 0.14 1.90; C -2.58 -1.60 -0.12; H -1.93 -0.83 2.26; C 1.85 -0.64 -2.43; C -3.12 -0.26 0.55; C 3.07 0.71 0.57; H -0.13 -3.10 -0.92; C -3.08 1.03 -0.18; C -2.33 -1.72 -1.65; H 0.11 3.36 -0.20; C 2.14 2.82 -0.37; H 3.14 -1.10 1.67; C 3.17 0.08 -2.02; H -3.10 0.24 -2.15; C 3.73 0.14 -0.61; C 1.08 3.60 -0.66; C 3.38 -0.03 1.84; H 1.40 -1.34 3.39; C -1.35 2.03 3.05; H 2.99 1.13 -2.29; C 0.87 2.91 2.57"}}, "barrier_to_diffusion_eV": {"r²SCAN+rVV10": 9.5, "rev-vdW-DF2": 9.16, "PBE0-D3(BJ)": 9.43, "r²SCAN": 9.54}, "the_step_across_that_top_in_r²SCAN+rVV10": {"gas's_move_Å": 7.2, "film's_largest_move_Å": 3.4, "smallest_ring_found_that_the_gas_passes_through": "C₁₅", "top_above_the_minima_on_its_two_sides,_at_the_relaxations'_settings_eV": [6.68, 7.16]}}, "cell 4": {"search": "The potential tried 71 windows and relaxed 20 hops among 10 sites, in 13,310 force calls. The path repeats after 14.4 Å. DFT was run at 2 of its 4 tops, and at 1 of rival paths.", "highest_top": {"energy_above_the_free_gas_eV": {"r²SCAN+rVV10": 4.22, "rev-vdW-DF2": 4.16, "PBE0-D3(BJ)": 4.03, "r²SCAN": 4.68}, "r²SCAN+rVV10": {"it_is": "a converged saddle", "zero-point_energy_above_the_free_gas's_eV": 0.02, "gas's_wavenumbers_per_cm": [110, 200], "nearest_contacts_Å": "Xe···H 2.14, Xe···H 2.20, Xe···H 2.20, Xe···H 2.34, Xe···H 2.52, Xe···H 2.63", "gas's_Bader_charge": 0.1, "from_its_centre_to_the_untouched_film's_nearest_atom_Å": 1.62, "film's_largest_move_Å": "H 1.25", "film's_strain_energy_eV": 1.83, "film's_bonds_changed": "none", "film's_atoms_within_4_Å_of_that_centre": "H 0.13 0.08 -2.13; H -1.34 0.93 1.47; H 1.22 -1.52 -1.01; H 0.25 1.91 1.33; H -1.71 -1.84 0.22; H 1.20 0.07 2.34; H -2.34 -0.66 -1.12; C -1.93 0.32 2.10; H 2.44 1.58 -0.07; C 2.28 -1.52 -1.12; C -0.19 0.19 -3.14; C 0.76 2.09 2.27; C 3.18 -0.48 -0.47; C 1.78 0.97 2.58; C 3.19 0.87 0.29; C -2.57 -1.94 0.86; C -2.76 -0.71 1.75; H 0.70 3.08 -1.20; H -1.03 -1.69 -2.79; H -0.11 -0.75 3.41; C -0.27 3.47 -0.86; H -0.01 2.00 3.03; H -2.44 2.53 0.94; H 2.57 -2.49 -0.69; C 3.10 0.75 1.83; C -3.23 -0.73 -1.74; C -1.29 -0.86 -3.45; H -2.25 -2.66 1.63; C -0.36 1.62 -3.52; C -3.03 1.78 -1.70; H 3.30 -0.32 2.05"}}, "barrier_to_diffusion_eV": {"r²SCAN+rVV10": 3.05, "rev-vdW-DF2": 2.91, "PBE0-D3(BJ)": 2.98, "r²SCAN": 3.06}, "the_step_across_that_top_in_r²SCAN+rVV10": {"gas's_move_Å": 3.6, "film's_largest_move_Å": 1.0, "smallest_ring_found_that_the_gas_passes_through": "C₂₁", "top_above_the_minima_on_its_two_sides,_at_the_relaxations'_settings_eV": [1.23, 3.05]}}, "cell 5": {"search": "The potential tried 71 windows and relaxed 7 hops among 12 sites, in 7,445 force calls. The path repeats after 10.6 Å. DFT was run at 1 of its 3 tops, and at 0 of rival paths.", "highest_top": {"energy_above_the_free_gas_eV": {"r²SCAN+rVV10": 3.67, "rev-vdW-DF2": 3.64, "PBE0-D3(BJ)": 3.48, "r²SCAN": 4.12}, "r²SCAN+rVV10": {"it_is": "a converged saddle", "zero-point_energy_above_the_free_gas's_eV": 0.02, "gas's_wavenumbers_per_cm": [110, 200], "nearest_contacts_Å": "Xe···H 2.22, Xe···H 2.49, Xe···H 2.56, Xe···C 2.73, Xe···C 2.79, Xe···H 2.81", "gas's_Bader_charge": 0.06, "from_its_centre_to_the_untouched_film's_nearest_atom_Å": 1.63, "film's_largest_move_Å": "H 0.64", "film's_strain_energy_eV": 1.32, "film's_bonds_changed": "none", "film's_atoms_within_4_Å_of_that_centre": "H -1.06 0.37 -1.92; H 0.52 2.28 0.86; H -0.05 1.78 -1.84; C 0.61 -1.00 2.47; C -0.53 1.08 -2.51; H 0.86 -1.68 -2.08; C 0.98 -2.06 1.69; H -1.23 2.42 0.90; C -0.32 2.62 1.48; H -0.31 -2.91 -0.86; C 0.22 -1.22 -2.82; C -0.79 -0.81 2.87; C 1.56 0.08 2.71; C -0.14 -2.91 1.29; H 3.21 -0.56 0.11; C -0.70 -3.20 0.11; C 0.59 0.18 -3.22; C -0.30 1.94 2.89; C -1.18 0.62 3.31; C 2.18 0.69 -2.82; C 1.13 1.46 3.21; C 3.37 -1.47 -0.46; C -0.90 -1.90 -3.17; H -2.21 0.78 3.01; H 1.35 -3.58 -0.48; C 2.39 -2.52 1.69; C -1.53 -1.94 3.06; C 2.87 -0.25 2.71"}}, "barrier_to_diffusion_eV": {"r²SCAN+rVV10": 4.13, "rev-vdW-DF2": 4.07, "PBE0-D3(BJ)": 3.95, "r²SCAN": 4.15}, "the_step_across_that_top_in_r²SCAN+rVV10": {"gas's_move_Å": 5.6, "film's_largest_move_Å": 0.7, "smallest_ring_found_that_the_gas_passes_through": "C₂₅", "top_above_the_minima_on_its_two_sides,_at_the_relaxations'_settings_eV": [2.48, 4.16]}}}, "notes_on_the_results": {"doubts": ["At cell 3's highest top, the gas has given 0.5 of an electron, so it's partly an ion, which semilocal functionals tend to favour."]}, "run_times": ["r²SCAN+rVV10 relaxation and vibrations of the free gas, in VASP (1 atoms): 48 s on 16 vCPUs (AMD EPYC).", "single points in r²SCAN+rVV10, then rev-vdW-DF2, then r²SCAN, then PBE0-D3(BJ), in VASP, 16 runs (1 to 151 atoms): 169 to 1,595 s each on 16 vCPUs (AMD EPYC, Intel Xeon).", "r²SCAN+rVV10 relaxation of the film alone, in VASP, 9 runs (150 atoms): 154 to 416 s each on 16 vCPUs (AMD EPYC, Intel Xeon).", "the search for sites and paths with the learned potential PET-MAD-S 1.6, 5 runs (151 atoms): 2,354 to 4,201 s each on 16 vCPUs (AMD EPYC, Intel Xeon).", "r²SCAN+rVV10 relaxation of the gas at a site, in VASP, 10 runs (151 atoms): 145 to 294 s each on 16 vCPUs (AMD EPYC, Intel Xeon).", "r²SCAN+rVV10 search for the saddle at a top, in VASP, 9 runs (151 atoms): 247 to 884 s each on 16 vCPUs (AMD EPYC, Intel Xeon).", "r²SCAN+rVV10 relaxations from both sides of the highest top, in VASP, 5 runs (151 atoms): 970 to 2,178 s each on 16 vCPUs (AMD EPYC, Intel Xeon).", "single points in r²SCAN+rVV10, in VASP, 10 runs (150 atoms): 169 to 469 s each on 16 vCPUs (AMD EPYC, Intel Xeon).", "r²SCAN+rVV10 vibrations of the gas in the held film, in VASP, 10 runs (151 atoms): 250 to 467 s each on 16 vCPUs (AMD EPYC, Intel Xeon)."]}